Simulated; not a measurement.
{"what": "The passage of one Ni atom through graphene with a single C vacancy, at 6% biaxial tension.", "series": ["Metals through graphene with a single C vacancy, at 6% biaxial tension (the metal changes)", "Ni through graphene with a single C vacancy, under biaxial tension (the strain changes)"], "method": "Plane-wave PAW DFT in our DFT code, with a smooth cutoff about 480 eV, Gaussian smearing of 0.05 eV, a dipole correction and a search for lower electronic states at each minimum and top. Structures, and every value that names no other method, are from r²SCAN+rVV10 on a shifted 2×2 k-mesh, at its own lattice constant. The values of HSE06+rVV10, rev-vdW-DF2, RPBE are single points at those structures, and not their own minima or saddles. HSE06's rVV10 has our DFT code's own fitted damping. RPBE has no dispersion. Each value under energies includes the change that r²SCAN+rVV10 gave on a shifted 4×4 k-mesh. The periodic cell is neutral, with one guest, and the sheet free-standing, with no substrate, metal film or field. Energies are static, with no zero-point or thermal terms, and with collinear spin and no spin–orbit coupling.", "search": "The learned potential PET-MAD-S 1.6 proposed the structures: it dropped the atom on up to ten spots of each face (or of one, where they're alike) and put it at 16 random places in the sheet, all within 2.3 Å of the defect's middle, and relaxed 1 way through, of which 1 had its minima relaxed in DFT. The minima and tops given here were then relaxed in r²SCAN+rVV10, with every atom free and the cell fixed, the tops by a climbing elastic band. The atom was also dropped into the widest channel in r²SCAN+rVV10 itself. The path is the lowest over all those hops, which may be joined through copies by symmetry. Hops that looked far lower than the highest weren't climbed. No path was tried on which the atom stays behind in place of one of the sheet's, so a lower route may exist.", "lab_check": "The barriers are unchecked, as we found no measured one for a metal's passage through a known opening. Against related measurements, mostly on supported sheets or bulk crystals, r²SCAN+rVV10 missed two of our marks. Taking a top under the free atom's energy plus 0.3 eV as passable, it gave 4 of 5 reported outcomes (3 of them inferred with DFT's help), but not the only one that was blocked, Au at bilayer silica. For K on graphene it gave a binding 46% (0.46 eV) stronger, and a height just over 7% lower, than those on graphite, against marks of 25% and 7%. It met our marks on 6 bond lengths in graphene's holes (1.2% off on average; 4 are EXAFS fits of N-doped carbon powders) and on adatoms' sites and magnetism (5 of 6 right, but not Co's site).", "known_errors": "The search can miss a lower path or minimum. A second one, with other random starts and twice the effort, moved 5 of 58 random cases' barriers by over 0.1 eV: one down by 0.4 eV (53%), and four up by 8 to 14%. Another learned potential led DFT to a barrier over 0.1 eV lower in 2 of 27 (by 4 to 5%), and to such a deeper minimum in 1 of 28 (by 7% of its binding). Cells about twice as large moved 10 barriers by 0.05 eV on average (1.5% of their mean, but 45% of the smallest), and their binding energies by up to 7%, though the cases that depend most on the k-mesh weren't among them. In 4 cases VASP, on the same structures, differed by up to 0.02 eV in the barrier (at most 8%) and up to 0.13 eV in the binding energy (29% of that one).", "definitions": "A minimum counts if the guest has pulled none of the sheet's atoms from its place and lies within 3.1 Å of the defect's axis, or else only where no other was found. A landing is the lowest such one that an atom dropped from that side relaxed into, which can lie within the sheet, or at which the proposed paths stopped at over 0.5 Å from the middle on that side, if the way from there has the same top. A barrier is the path's top over that landing, so it leaves out the energy to get away again afterwards. The binding energy is the free atom's and the empty sheet's, less that of the deepest minimum that counts, which needn't lie on the path. A height is over the sheet's middle plane, as that lies about the atom. The solid metal is fcc Ni.", "doubts": ["Some of these results are doubtful; see the notes after them."], "empty_sheet": {"cell": "C71", "unstrained_lattice_constant_A": 2.455, "faces_are_alike": true, "widest_straight_channel_radius_to_the_nuclei_A": 1.75, "buckling_A": 0.0, "cell_moment_muB": {"r²SCAN+rVV10": 2.0, "HSE06+rVV10": 2.0, "rev-vdW-DF2": 2.0, "RPBE": 2.0}, "work_function_of_the_upper_face_eV": 4.76, "about": "This is the lowest form that was found from starts near the plain cut. One whose atoms have hopped to other sites could be lower.", "largest_move_as_the_opening_relaxed_A": 0.28}, "free_atom_moment_muB": {"r²SCAN+rVV10": 2.0, "HSE06+rVV10": 2.0, "rev-vdW-DF2": 2.0, "RPBE": 2.0}, "outcome": "In r²SCAN+rVV10 the cell's moment is 0 μB at the upper landing and 2 at the top, so the barrier assumes that the spin changes freely on the way. In r²SCAN+rVV10 the opening holds the atom 5.3 eV more tightly than the perfect sheet does, so getting away costs more than passing.", "energies": {"barrier_from_above_eV": {"r²SCAN+rVV10": 0.51, "HSE06+rVV10": 0.37, "rev-vdW-DF2": 0.68, "RPBE": 0.76}, "binding_energy_eV": {"r²SCAN+rVV10": 7.18, "HSE06+rVV10": 6.36, "rev-vdW-DF2": 7.65, "RPBE": 6.82}, "top_over_the_free_atom_eV": {"r²SCAN+rVV10": -6.67, "HSE06+rVV10": -5.99, "rev-vdW-DF2": -6.98, "RPBE": -6.06}, "deepest_minimum_over_the_solid_metal_eV": {"r²SCAN+rVV10": -2.33}, "top_over_the_solid_metal_eV": {"r²SCAN+rVV10": -1.82}, "deepest_minimum_over_an_adatom_on_the_perfect_sheet_eV": {"r²SCAN+rVV10": -5.28, "HSE06+rVV10": -5.13, "rev-vdW-DF2": -5.5, "RPBE": -5.39}, "top_over_an_adatom_on_the_perfect_sheet_eV": {"r²SCAN+rVV10": -4.77, "HSE06+rVV10": -4.76, "rev-vdW-DF2": -4.82, "RPBE": -4.63}}, "agreement": {"barrier_from_above": "The 4 functionals span 0.39 eV (76% of r²SCAN+rVV10's value), and agree on the sign.", "binding_energy": "The 4 functionals span 1.29 eV (18% of r²SCAN+rVV10's value), and agree on the sign.", "top_over_the_free_atom": "The 4 functionals span 0.99 eV (15% of r²SCAN+rVV10's value), and agree on the sign."}, "rates": {"about": "log₁₀ of the passages a second of an atom at the upper landing, by Arrhenius's law with an assumed, and not calculated, attempt frequency of 10¹³ per second. It leaves out getting away on the far side, and the atom's leaving by easier ways.", "at_100_C": {"r²SCAN+rVV10": 6.1, "HSE06+rVV10": 8.0, "rev-vdW-DF2": 3.8, "RPBE": 2.7, "spread_in_decades": 5.3}, "at_400_C": {"r²SCAN+rVV10": 9.2, "HSE06+rVV10": 10.2, "rev-vdW-DF2": 7.9, "RPBE": 7.3, "spread_in_decades": 2.9}}, "landing_from_above": {"height_A": 0.69, "nearest_neighbours_A": {"C": [1.83, 1.83, 1.83]}, "guest_hirshfeld_moment_muB": 0.0, "guest_bader_charge_e": 0.63, "largest_move_of_a_sheet_atom_A": 0.1, "cell_moment_muB": {"r²SCAN+rVV10": 0.0, "HSE06+rVV10": 0.0, "rev-vdW-DF2": 0.0, "RPBE": 0.0}, "work_function_of_the_upper_face_eV": 4.62}, "top_of_the_path": {"height_A": -0.0, "nearest_neighbours_A": {"C": [1.78, 1.78, 1.81]}, "guest_hirshfeld_moment_muB": 0.52, "guest_bader_charge_e": 0.61, "largest_move_of_a_sheet_atom_A": 0.07, "cell_moment_muB": {"r²SCAN+rVV10": 2.0, "HSE06+rVV10": 2.0, "rev-vdW-DF2": 1.82, "RPBE": 1.94}, "work_function_of_the_upper_face_eV": 4.86, "energy_of_bending_the_sheet_alone_eV": 0.18}, "path": {"about": "From above to below, in r²SCAN+rVV10, without the finer mesh. Energies count from the landing from above, and the images' include the smearing's entropy.", "steps": [{"minimum_eV": 0.0, "height_A": 0.69, "nearest_neighbours_A": {"C": [1.83, 1.83, 1.83]}}, {"hop": "climbed", "top_eV": 0.52, "images_height_A": [0.69, 0.48, -0.0, -0.5, -0.69], "images_eV": [0.0, 0.11, 0.52, 0.1, 0.0], "images_cell_moment_muB": [0.0, 2.0, 2.0, 2.0, 0.0]}, {"minimum_eV": 0.0, "height_A": -0.69, "nearest_neighbours_A": {"C": [1.83, 1.83, 1.83]}}], "crosses_this_far_from_the_axis_A": 0.1}, "structures": {"about": "Cartesian positions in Å, from r²SCAN+rVV10, of the guest and of 24 of the sheet's atoms about its way.", "cell": [[15.612, 0.0, 0.0], [-7.806, 13.521, 0.0], [0.0, 0.0, 14.0]], "empty": ["C 1.52 -0.88 0.00", "C -1.30 2.32 0.00", "C 0.02 1.78 0.00", "C -1.31 3.82 0.00", "C 1.34 -2.29 0.00", "C 2.64 -3.04 0.00", "C 2.65 -0.02 0.00", "C 3.95 -0.77 0.00", "C 1.32 2.34 0.00", "C 2.62 1.53 0.00", "C 0.00 4.55 0.00", "C 1.32 3.83 0.00", "C 3.93 -2.27 0.00", "C 3.90 2.26 0.00", "C -3.96 -0.77 0.00", "C -3.94 -2.28 0.00", "C -2.65 -3.06 0.00", "C -2.66 -0.03 0.00", "C -1.53 -0.91 0.00", "C -3.90 2.25 0.00", "C -2.61 1.51 0.00", "C 0.00 -4.51 0.00", "C -1.36 -2.31 0.00", "C -0.01 -3.04 0.00"], "landing_from_above": ["Ni 0.00 0.00 0.71", "C 1.48 -0.86 0.07", "C -1.32 2.31 0.01", "C 0.00 1.71 0.06", "C -1.32 3.81 0.00", "C 1.34 -2.30 0.01", "C 2.64 -3.04 0.00", "C 2.66 -0.01 0.01", "C 3.95 -0.76 0.00", "C 1.32 2.31 0.01", "C 2.63 1.52 0.00", "C 0.00 4.54 0.00", "C 1.32 3.80 0.00", "C 3.93 -2.27 0.00", "C 3.91 2.26 0.00", "C -3.95 -0.76 0.00", "C -3.93 -2.27 0.00", "C -2.64 -3.04 0.00", "C -2.66 -0.01 0.01", "C -1.48 -0.85 0.05", "C -3.91 2.26 0.00", "C -2.63 1.52 0.00", "C 0.00 -4.52 0.00", "C -1.34 -2.30 0.01", "C 0.00 -3.04 0.00"], "top_of_the_path": ["Ni -0.09 0.05 0.00", "C 1.48 -0.86 0.00", "C -1.29 2.36 0.00", "C 0.07 1.82 0.00", "C -1.31 3.84 0.00", "C 1.34 -2.30 0.00", "C 2.63 -3.04 0.00", "C 2.67 -0.01 0.00", "C 3.95 -0.76 0.00", "C 1.36 2.40 0.00", "C 2.64 1.54 0.00", "C 0.01 4.57 0.00", "C 1.34 3.86 0.00", "C 3.93 -2.27 0.00", "C 3.92 2.27 0.00", "C -3.97 -0.79 0.00", "C -3.96 -2.30 0.00", "C -2.67 -3.10 0.00", "C -2.69 -0.06 0.00", "C -1.54 -0.97 0.00", "C -3.89 2.25 0.00", "C -2.61 1.51 0.00", "C 0.00 -4.53 0.00", "C -1.40 -2.37 0.00", "C -0.02 -3.06 0.00"]}, "notes_on_the_results": {"doubts": ["The program couldn't confirm that the top is a first-order saddle."]}, "run_times": ["relaxation with r²SCAN+rVV10 in our DFT code (2 atoms): 4 s on 8 vCPUs (AMD EPYC).", "starting structures, relaxed by the learned potential PET-MAD-S 1.6 (71 atoms): 57 s on 4 vCPUs (AMD EPYC).", "r²SCAN+rVV10 relaxations in our DFT code, with searches for lower electronic states, 17 runs (71 to 72 atoms): 136 to 639 s each on 16 vCPUs (AMD EPYC).", "a search for resting places and paths, by the learned potential PET-MAD-S 1.6 (72 atoms): 116 s on 8 vCPUs (AMD EPYC).", "r²SCAN+rVV10 climbing elastic band in our DFT code, with a search for lower electronic states at its top, 2 runs (72 atoms): 440 to 4,768 s each on 16 vCPUs (AMD EPYC, Intel Xeon).", "single points in our DFT code, with searches for lower electronic states, by r²SCAN+rVV10, rev-vdW-DF2, RPBE, 4 runs (1 to 72 atoms): 107 to 1,910 s each on 16 vCPUs (AMD EPYC, Intel Xeon).", "HSE06+rVV10 single point in our DFT code, started from r²SCAN+rVV10's, with searches for lower electronic states, 2 runs (72 atoms): 33 to 57 s each on one H100.", "single points in our DFT code, with searches for lower electronic states, by r²SCAN+rVV10 (71 atoms): 127 s on 16 vCPUs (AMD EPYC).", "HSE06+rVV10 single point in our DFT code, started from r²SCAN+rVV10's, with searches for lower electronic states (1 atoms): 30 s on one H200.", "HSE06+rVV10 single point in our DFT code, started from r²SCAN+rVV10's, with searches for lower electronic states (71 atoms): 803 s on 16 vCPUs (Intel Xeon).", "r²SCAN+rVV10 relaxation of the solid metal in our DFT code (1 atoms): 8 s on 8 vCPUs (AMD EPYC)."]}